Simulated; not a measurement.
{"formula": "FrCu3O2", "space_group": "P-3m1", "property": "refractive index and optical absorption", "method": {"name": "r²SCAN by independent particles, moved to HSE06's gap, without excitons, local fields, phonons or spin–orbit coupling", "program": "dft", "known_error": "In our tests on 54 crystals with direct gaps over 1.2 eV, it missed the refractive index measured below the gap by 3% on average, while Abbe numbers were about a quarter too high, and absorption near the edge was often only half the measured."}, "notes": ["The onsets share the error of HSE06's gap. In our tests on 80 compounds of Cu or Ag, HSE06 missed the measured gap by 0.35 eV on average, and was usually too narrow.", "Coordinates of k are in the reciprocal axes of the conventional cell.", "The remaining notes are on the crystal's structure and ground state.", "Nearly all the compounds of Fr from which the hull is built are copies of like elements' compounds, so a missing competing phase is likelier than usual.", "r²SCAN puts Cu's and Ag's filled d levels too high, so such a compound's gap is typically 0.8 to 1.5 eV too narrow, and can close."], "values": {"refractive_index_at_long_wavelengths": 2.05, "electronic_permittivity": 4.21, "refractive_index_at_589_nm": 2.19, "refractive_index_at_589_nm_by_polarisation": {"across c": 2.32, "along c": 1.9}, "birefringence_at_long_wavelengths": 0.295, "birefringence_at_589_nm": 0.414, "abbe_number": null, "onset_of_direct_absorption_at_1_per_μm_eV": 2.75, "onset_above_band_gap_eV": 0.05, "onset_of_direct_absorption_at_10_per_μm_eV": 3.39, "direct_absorption_at_589_nm_per_μm": 0, "efficiency_of_an_ideal_solar_cell_0.5_μm_thick_by_direct_absorption_percent": 7.5}, "structure": {"cell": {"a": 5.133, "c": 5.705}, "sites": [["Fr", "1a", 0, 0, 0], ["Cu", "3f", 0.5, 0, 0.5], ["O", "2d", "1/3", "2/3", 0.3106]], "relaxed_in": "r²SCAN", "starting_structure": "a guess, made by putting other elements into another crystal's structure, with its cell estimated from like compounds, by learned potentials and a fit to DFT's volumes"}, "ground_state": {"method": "r²SCAN", "program": "dft", "energy_above_hull_meV_per_atom": 0, "magnetic_order": "none"}, "notes_on_the_results": {"notes": ["Every transition is moved up by 1.09 eV, which makes the least direct gap 2.75 eV, as in HSE06. The band gap in HSE06 is 2.70 eV, and without phonons nothing is absorbed between the two.", "The transition across r²SCAN's least direct gap, at a point near k = (0, 0, 0.17), is weak: its Kane energy 2|p|²/m is 0.39 eV, as a mean over polarisations (0.58 across c and 0.00 along c). That is summed over the 2 transitions within about 0.03 eV of the lowest. The first transition at that point whose mean Kane energy is 1 eV or more lies 1.17 eV higher.", "Some polarisation reaches 1 per μm at 2.75 eV, and at 3.92 eV all of them do, a spread of 1.17 eV. By axis, it is first reached at 2.75 eV across c and 3.92 eV along c.", "Up to 10 eV, the mean ε₂, smoothed by 0.1 eV, has 5 peaks, of which the lowest in energy and the most prominent are 3.9 at 4.0 eV, 5.2 at 4.6 eV, 4.3 at 5.8 eV and 2.7 at 9.1 eV.", "The mean index rises by 0.1481 from 656 to 486 nm, for an Abbe number of 8.0, which doesn't count, since the crystal absorbs at or near those wavelengths.", "Sunlight (AM1.5G) offers 4.0 mA/cm² above the band gap of 2.70 eV, of which a film 500 nm thick on a mirror, with no reflection at its front, absorbs 3.4. With only the radiative loss of a perfect absorber with that gap, a film's efficiency would be 7.5%."]}, "run_times": {"this_property": ["HSE06 single point with band energies (6 atoms, 100 k-points, bands at 2 k-points): 13 s on 16 vCPUs (Intel Xeon).", "r²SCAN single point with independent-particle optics, 2 runs (6 atoms, 144 k-points): 19 s (1 k-point for the optics, 11 empty bands) and 8.9 min (26 empty bands, k·p interpolation between the k-points) on 4 vCPUs (Intel Xeon).", "Together these used 40 vCPU-minutes."]}}